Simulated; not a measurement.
{"material": "amorphous P₀.₆Ho₀.₄O₂.₁ on GaN", "family": "amorphous insulators on GaN and silicon carbide", "design": {"channel": "GaN", "host": "P", "guest": "Ho", "share": 0.4, "nitrogen": 0}, "what": "one cell of amorphous P₀.₆Ho₀.₄O₂.₁", "formula": "Ho14O71P20", "method": "Quenched from the melt with the learned potential PET-MAD, which also gave the vibrations, and relaxed with its cell in r²SCAN (our DFT code). The gap with vibrations is from one snapshot, so its difference from the gap at rest is noisy. A gap is at Γ. It passes over one filled level for every 20 anions, and up to as many empty ones that are spread over fewer than ten atoms. The optical permittivity is from r²SCAN in VASP.", "check_against_measurements": {"summary": "Barriers for holes were compared with 18 photoemission values from three groups, mostly of simple oxides on GaN. A change of insulator within one group's values was 0.63 eV off, against 1.03 eV for predicting no change, but among the metal oxides alone it was hardly better than predicting no change. Barriers for electrons failed the same check (1.6 eV off, no better than no change), and oxynitrides, the interface's own dipole and the other properties are unchecked.", "properties": {"barrier for holes": {"bar": "missed, with an error in a change of 0.63 eV, where 0.5 was allowed and predicting no change gives 1.03", "least_change_taken_as_resolved": "0.65 eV"}}, "failed": {"barrier for electrons": "an error in a change of 1.63 eV, against a bar of 0.50 and 1.60 for predicting no change"}}, "known_limit": "Against 12 measured cases on GaN and SiC, ten of this method's conduction edges were within about 0.8 eV, as often high as low. MgO's was about 3 eV too low, and that of an oxide of Al and Ti 1.5 eV too high. So a change in the barrier for electrons between insulators was no better than predicting none. Where our DFT code holds a lanthanide's 4f shell in the core, it uses pslibrary's PAW files with an added f projector. That projector was set by agreement with VASP, so a repeat in VASP isn't wholly independent.", "caveats": ["The learned potential treated Ho as Y. DFT has Ho with its 4f shell in the core, so the edges leave out any 4f levels.", "By our own rule, a cell is partly crystallised if its cations' strongest Bragg peak is over half a perfect crystal's. Glassy ones have 0.15 to 0.4 of it, and some lie between.", "The hybrid's gaps of these glasses can miss those of real films by about 2 eV either way. Silica's is 9.9 eV against a measured 8.9 (Afanas'ev and Stesmans, 2000), and MgO's barriers on GaN are 2.3 eV for holes and 0.1 for electrons, against a measured 1.2 and 2.8 (Supardan and colleagues, 2019)."], "quench_ps": 13.8, "partly_crystallised": false, "density_g_cm3": 4.687, "optical_permittivity_zz": 2.673, "gap_ev": {"r2scan": 5.702, "hse06": 6.845, "dielectric_dependent_pbe0": 8.868, "dielectric_dependent_pbe0_with_vibrations": 8.539}, "cations": {"Ho": {"anions_around": 6.929, "median_bond_angstrom": 2.301}, "P": {"anions_around": 4.0, "median_bond_angstrom": 1.528}}, "largest_force_left_ev_angstrom": 0.03, "structure_from_learned_potential": {"lattice_angstrom": [[11.563, 0.0, 0.0], [0.0, 11.563, 0.0], [0.0, 0.0, 11.563]], "sites_fractional": [["P", 0.1621, 0.279, 0.235], ["O", 0.409, 0.0475, 0.9547], ["P", 0.2708, 0.5884, 0.4586], ["P", 0.7909, 0.4506, 0.1696], ["Ho", 0.2599, 0.3529, 0.8519], ["O", 0.4893, 0.4107, 0.3281], ["O", 0.4025, 0.6883, 0.061], ["P", 0.6873, 0.771, 0.8617], ["O", 0.002, 0.8509, 0.5525], ["O", 0.9314, 0.2876, 0.6658], ["P", 0.5264, 0.4498, 0.9353], ["O", 0.6819, 0.4313, 0.2453], ["O", 0.7186, 0.3045, 0.6224], ["O", 0.6075, 0.1374, 0.6864], ["O", 0.5281, 0.5072, 0.6685], ["O", 0.9369, 0.1216, 0.7991], ["O", 0.2363, 0.1848, 0.4779], ["Ho", 0.6686, 0.0565, 0.3395], ["O", 0.6504, 0.4551, 0.8991], ["O", 0.4615, 0.3541, 0.8682], ["O", 0.991, 0.8233, 0.2646], ["P", 0.9421, 0.7325, 0.5697], ["O", 0.8129, 0.1313, 0.0241], ["Ho", 0.1434, 0.964, 0.2359], ["Ho", 0.9437, 0.0263, 0.6199], ["O", 0.3376, 0.9487, 0.1877], ["P", 0.4399, 0.9688, 0.2699], ["O", 0.5927, 0.7321, 0.9621], ["O", 0.4659, 0.5679, 0.8883], ["O", 0.5576, 0.9496, 0.218], ["O", 0.441, 0.0902, 0.3245], ["O", 0.1994, 0.0215, 0.9317], ["O", 0.1557, 0.8253, 0.0994], ["O", 0.8712, 0.3982, 0.497], ["Ho", 0.5213, 0.1708, 0.8491], ["O", 0.1701, 0.1506, 0.2155], ["O", 0.8623, 0.8337, 0.0943], ["P", 0.588, 0.5014, 0.3229], ["Ho", 0.0195, 0.7036, 0.0996], ["O", 0.6239, 0.2235, 0.9974], ["O", 0.981, 0.6412, 0.4864], ["O", 0.3249, 0.1661, 0.8018], ["Ho", 0.2259, 0.8645, 0.5943], ["Ho", 0.8851, 0.9779, 0.9528], ["O", 0.3993, 0.7741, 0.867], ["P", 0.4138, 0.4595, 0.6263], ["O", 0.8179, 0.4795, 0.6947], ["O", 0.1933, 0.9771, 0.4253], ["Ho", 0.0108, 0.4736, 0.3945], ["O", 0.7761, 0.1041, 0.5485], ["O", 0.5252, 0.7474, 0.5086], ["O", 0.303, 0.6142, 0.3346], ["O", 0.019, 0.7331, 0.9114], ["P", 0.151, 0.0876, 0.4931], ["P", 0.901, 0.9025, 0.2042], ["O", 0.8961, 0.4554, 0.2444], ["O", 0.8779, 0.3199, 0.8722], ["O", 0.8072, 0.9413, 0.285], ["O", 0.9889, 0.6957, 0.6997], ["O", 0.9582, 0.897, 0.7845], ["P", 0.1162, 0.4649, 0.077], ["O", 0.123, 0.5481, 0.1814], ["O", 0.1432, 0.0432, 0.6219], ["O", 0.4187, 0.8767, 0.3708], ["P", 0.4639, 0.6916, 0.944], ["Ho", 0.3733, 0.5214, 0.1867], ["O", 0.7874, 0.552, 0.0878], ["O", 0.3859, 0.5414, 0.5179], ["O", 0.0236, 0.1089, 0.4633], ["O", 0.6956, 0.1835, 0.2017], ["O", 0.79, 0.3394, 0.0869], ["P", 0.9609, 0.2527, 0.7998], ["O", 0.1829, 0.4918, 0.468], ["Ho", 0.3052, 0.8739, 0.0043], ["Ho", 0.8307, 0.503, 0.9025], ["O", 0.5951, 0.9499, 0.477], ["Ho", 0.4007, 0.2583, 0.4099], ["O", 0.7858, 0.6854, 0.8749], ["P", 0.2934, 0.1139, 0.9236], ["O", 0.0859, 0.2849, 0.8158], ["O", 0.7233, 0.8948, 0.8913], ["O", 0.8126, 0.7431, 0.5791], ["P", 0.4917, 0.8721, 0.4924], ["O", 0.6252, 0.7573, 0.7484], ["O", 0.2731, 0.2208, 0.9966], ["P", 0.8353, 0.3752, 0.6183], ["O", 0.6474, 0.5286, 0.4351], ["O", 0.282, 0.3366, 0.2503], ["O", 0.5422, 0.5998, 0.2518], ["O", 0.499, 0.4447, 0.0615], ["O", 0.1595, 0.8144, 0.7672], ["O", 0.9703, 0.0046, 0.1504], ["O", 0.424, 0.3367, 0.5798], ["Ho", 0.6475, 0.6384, 0.5958], ["O", 0.1012, 0.3362, 0.1188], ["O", 0.5996, 0.1986, 0.4719], ["P", 0.7264, 0.2131, 0.0787], ["O", 0.0147, 0.5042, 0.0022], ["O", 0.3136, 0.4677, 0.7115], ["O", 0.2359, 0.6969, 0.523], ["P", 0.0342, 0.787, 0.7934], ["O", 0.2323, 0.4708, 0.0121], ["O", 0.0801, 0.3126, 0.3295], ["P", 0.6718, 0.1796, 0.5805], ["O", 0.4059, 0.9142, 0.5828]]}, "structure_after_r2scan": {"lattice_angstrom": [[11.581, -0.333, -0.176], [-0.333, 11.042, 0.004], [-0.176, 0.004, 11.274]], "sites_fractional": [["P", 0.165, 0.2707, 0.2371], ["O", 0.3957, 0.0308, 0.9478], ["P", 0.2732, 0.5821, 0.4634], ["P", 0.7934, 0.4783, 0.1575], ["Ho", 0.265, 0.3557, 0.8574], ["O", 0.503, 0.4147, 0.3256], ["O", 0.4052, 0.6982, 0.052], ["P", 0.677, 0.8004, 0.8369], ["O", 0.038, 0.8342, 0.5642], ["O", 0.9382, 0.311, 0.6548], ["P", 0.5335, 0.4541, 0.9362], ["O", 0.6888, 0.4619, 0.236], ["O", 0.7196, 0.2923, 0.6382], ["O", 0.6031, 0.1119, 0.6875], ["O", 0.5331, 0.5206, 0.6647], ["O", 0.9346, 0.1283, 0.7888], ["O", 0.2414, 0.1851, 0.4856], ["Ho", 0.6682, 0.0544, 0.3352], ["O", 0.6575, 0.4633, 0.9039], ["O", 0.467, 0.3512, 0.8661], ["O", 0.9824, 0.8165, 0.2793], ["P", 0.949, 0.727, 0.5734], ["O", 0.8287, 0.1438, 0.0325], ["Ho", 0.1487, 0.9453, 0.2468], ["Ho", 0.9412, 0.0049, 0.6202], ["O", 0.3304, 0.9347, 0.1771], ["P", 0.4347, 0.9615, 0.262], ["O", 0.5877, 0.7628, 0.943], ["O", 0.4723, 0.5725, 0.8824], ["O", 0.5515, 0.9454, 0.2113], ["O", 0.4381, 0.0887, 0.3173], ["O", 0.182, 0.021, 0.9411], ["O", 0.1353, 0.8064, 0.1], ["O", 0.8461, 0.3818, 0.4756], ["Ho", 0.5124, 0.1626, 0.8409], ["O", 0.1823, 0.1385, 0.2222], ["O", 0.8572, 0.8369, 0.0993], ["P", 0.5959, 0.5205, 0.3231], ["Ho", 0.9906, 0.6807, 0.12], ["O", 0.6342, 0.2161, 0.9839], ["O", 0.9601, 0.624, 0.4912], ["O", 0.3117, 0.1644, 0.8029], ["Ho", 0.2351, 0.8556, 0.6266], ["Ho", 0.9078, 0.9922, 0.9633], ["O", 0.3858, 0.7732, 0.8478], ["P", 0.4224, 0.45, 0.6284], ["O", 0.8104, 0.4944, 0.6712], ["O", 0.1996, 0.9637, 0.4406], ["Ho", 0.0038, 0.4566, 0.3928], ["O", 0.7769, 0.0929, 0.5533], ["O", 0.5096, 0.7315, 0.5115], ["O", 0.3025, 0.6197, 0.3389], ["O", 0.9712, 0.706, 0.9208], ["P", 0.1576, 0.0777, 0.5062], ["P", 0.901, 0.9039, 0.2141], ["O", 0.9021, 0.5033, 0.2345], ["O", 0.8744, 0.3342, 0.859], ["O", 0.8112, 0.9478, 0.2939], ["O", 0.9804, 0.6777, 0.7086], ["O", 0.9684, 0.892, 0.7945], ["P", 0.1202, 0.4618, 0.0781], ["O", 0.1267, 0.5405, 0.1901], ["O", 0.1503, 0.0365, 0.6389], ["O", 0.4109, 0.8656, 0.3655], ["P", 0.4608, 0.7033, 0.9309], ["Ho", 0.3764, 0.5279, 0.1895], ["O", 0.7973, 0.5809, 0.068], ["O", 0.3802, 0.5036, 0.5031], ["O", 0.0295, 0.0925, 0.4718], ["O", 0.6969, 0.1918, 0.1993], ["O", 0.7948, 0.3573, 0.0849], ["P", 0.9597, 0.2672, 0.7914], ["O", 0.1688, 0.4943, 0.4719], ["Ho", 0.2759, 0.853, 0.9914], ["Ho", 0.8364, 0.5268, 0.8789], ["O", 0.5952, 0.9383, 0.4718], ["Ho", 0.4086, 0.2567, 0.4144], ["O", 0.7455, 0.6881, 0.8143], ["P", 0.2877, 0.1094, 0.929], ["O", 0.085, 0.3017, 0.8197], ["O", 0.7465, 0.9104, 0.8856], ["O", 0.831, 0.7802, 0.5789], ["P", 0.485, 0.8621, 0.4909], ["O", 0.6083, 0.8192, 0.7241], ["O", 0.2892, 0.2208, 0.0067], ["P", 0.8269, 0.3778, 0.6057], ["O", 0.6611, 0.5513, 0.4368], ["O", 0.2823, 0.3423, 0.2622], ["O", 0.543, 0.621, 0.2547], ["O", 0.5021, 0.4506, 0.0639], ["O", 0.1534, 0.7866, 0.8133], ["O", 0.9818, 0.0078, 0.1635], ["O", 0.4434, 0.3184, 0.599], ["Ho", 0.6564, 0.6606, 0.6052], ["O", 0.1097, 0.3227, 0.1123], ["O", 0.603, 0.1902, 0.4719], ["P", 0.7332, 0.2187, 0.0749], ["O", 0.017, 0.4965, 0.0024], ["O", 0.3214, 0.4622, 0.7091], ["O", 0.2615, 0.6879, 0.5467], ["P", 0.0218, 0.7696, 0.8133], ["O", 0.2367, 0.4793, 0.0153], ["O", 0.0726, 0.2981, 0.3224], ["P", 0.6717, 0.1623, 0.5854], ["O", 0.4073, 0.9152, 0.5815]]}, "run_times": ["r²SCAN and HSE06 on the channel's crystal in our DFT code (4 atoms): 11 s on 16 vCPUs (Intel Xeon).", "melt, quench and vibrations of the glass with PET-MAD, 6 runs (105 atoms): 837 to 3,979 s each on 4 vCPUs (AMD EPYC, Intel Xeon).", "r²SCAN relaxation of the glass in our DFT code, 6 runs (105 atoms): 219 to 714 s each on 16 vCPUs (Intel Xeon).", "levels of the glass in our DFT code, once with HSE06 and twice with dielectric-dependent PBE0, 6 runs (105 atoms): 305 to 453 s each on 16 vCPUs (Intel Xeon).", "melt and quench of the insulator on the channel with PET-MAD, 10 runs (289 atoms): 990 to 1,743 s each on 16 vCPUs (AMD EPYC, Intel Xeon).", "r²SCAN relaxation of the stack in our DFT code, 10 runs (379 atoms): 553 to 1,644 s each on 16 vCPUs (Intel Xeon)."]}